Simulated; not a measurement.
{"formula": "Ag2AlCl6", "space_group": "C2/c", "property": "band gap", "method": {"name": "HSE06, without phonons or spin–orbit coupling", "program": "dft", "known_error": "In our tests HSE06 closed several narrow gaps, of up to 0.3 eV, and an optical one of 0.75 eV. A zero can also be false where the real crystal has a lower symmetry."}, "notes": ["The calculation keeps the crystal's symmetry, so it could miss a gap that needs orbitals or charges to order, or atoms to pair."], "caution": "The crystal's structure or ground state is in some doubt; see the notes after the results.", "structure": {"cell": {"a": 11.976, "b": 15.493, "c": 5.084, "beta": 114.6}, "sites": [["Ag", "8f", 0.1353, 0.0897, 0.1042], ["Al", "4e", 0, 0.6666, 0.25], ["Cl", "8f", 0.1132, 0.4129, 0.6179], ["Cl", "8f", 0.12, 0.2553, 0.1109], ["Cl", "8f", 0.1307, 0.0789, 0.6026]], "relaxed_in": "r²SCAN+rVV10", "starting_structure": "a calculated one from the Alexandria database"}, "values": {"band_gap_eV": 0.0}, "ground_state": {"method": "r²SCAN+rVV10", "program": "dft", "energy_above_hull_meV_per_atom": 12, "band_gap_eV": 0.0, "magnetic_order": "none"}, "notes_on_the_results": {"notes": ["The remaining notes are on the crystal's structure and ground state.", "Started from a learned potential's guess instead, DFT relaxes the crystal into another form, with space group C2/c and 23.71 Å³ per atom, which is 5 meV per atom lower.", "By the formula's charges, there are holes on its Ag or its anions, which r²SCAN+rVV10 may spread too far. So the real crystal may have moments or a gap, as most other salts with such holes do in our calculations."]}, "run_times": {"this_property": ["HSE06 single point with band energies (18 atoms, 45 k-points, bands at 9 k-points): 62 s on 32 vCPUs (Intel Xeon).", "HSE06 single point (18 atoms, 45 k-points): 38 s on 32 vCPUs (Intel Xeon).", "Together these used 53 vCPU-minutes."]}}